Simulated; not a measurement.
{"material": "amorphous SiO₂/largely crystalline HfO₂ with an oxide layer of 75% Dy and 25% Na", "family": "dipole layers between amorphous silica and largely crystalline hafnia", "design": {"dopant": "Na", "codopant": "Dy", "share": 75}, "added_cations_1e14_per_cm2": {"Dy": 5.44, "Na": 1.81}, "method": "Learned potentials made this structure. NEP89 quenched the two films, and PET-MAD relaxed them, and then, with every mass set to 25 u, melted the middle of the stack at 5000 K, held it at 3200 K for 4.5 ps, cooled it to 1400 K in 9 ps and then to 100 K, and relaxed it. r²SCAN in our DFT code at 500 eV (PAW, Γ point, dipole correction) then relaxed it for up to 12 steps, towards 0.12 eV/Å. Atoms tagged 0 stayed where the potentials put them, and those tagged 2 moved as one body. The undoped stacks' and crystalline oxides' values were calculated beforehand in our DFT code, with the same PAW files. A threshold shift is the vacuum step of a blank, which is the same stack with a layer of HfO₂, less this stack's. The learned potential is poor for open 4f shells, so it melted Y in place of Dy, and only the DFT relaxation tells the two apart. There Dy is trivalent, with its 4f electrons held in the core, so their levels are left out of the gap.", "check_against_measurements": "This method missed its check: for six elements, differences between mean shifts were 0.32 V off, where 0.25 was allowed and predicting no change gives 0.44. That supports a large change's direction, and not its size. The other quantities are unchecked. Measured with Dy alone, in other stacks: about −0.25 V from a 1 nm cap, of which an unknown share reached the interface (Van Elshocht et al., Journal of Vacuum Science and Technology B 27, 209, 2009). No measured shift was compared for Na.", "limits": "There is no silicon channel, gate metal or fixed charge, and the layer was put at the interface by hand. The potentials have no explicit long-range electrostatics. PET-MAD's energies favour large dipoles more than r²SCAN's do, so it probably exaggerates differences between layers. The slab's free faces can set its gap. The melt's height is fixed by an assumed volume for each oxide, which the added thickness mostly repeats.", "note": "This is one small glass. Its step scatters from glass to glass by 0.6 to 1.2 V, depending on the layer, so only the mean of many is a prediction. A state's shares are as our DFT code divides it among the atoms, and another division would give other shares.", "caution": "Some of these results are doubtful; see the notes after them.", "zero_of_the_shifts": "The blank only adds HfO₂ to HfO₂, which should shift nothing, yet its vacuum step lies 0.26 ± 0.05 V from that of the stack with no layer, for an unknown cause. So the zero of these shifts is unsure by about that much, and those from the blank were mostly more negative than the measured ones.", "threshold_shift_of_all_cells_V": {"mean": -0.84, "standard_error": 0.089, "cells": 127, "mean_from_the_stack_with_no_layer": -0.579}, "r2SCAN": {"vacuum_step_hafnia_less_silica_eV": -0.292, "slab_gap_eV": 4.106, "highest_filled_state_shares": {"O": 0.95, "Si": 0.01, "Hf": 0.02, "Dy": 0.01, "Na": 0.0}, "lowest_empty_state_shares": {"O": 0.68, "Si": 0.14, "Hf": 0.03, "Dy": 0.12, "Na": 0.03}, "threshold_shift_V": -1.707, "largest_force_left_eV_per_angstrom": 0.057, "dopants": {"Dy": {"effective_coordination_number": 5.04, "oxygen_bond_angstrom": 2.26, "share_of_its_oxygens_on_Si": 0.3, "share_of_its_oxygens_on_Hf": 0.7}, "Na": {"effective_coordination_number": 4.45, "oxygen_bond_angstrom": 2.429, "share_of_its_oxygens_on_Si": 0.3, "share_of_its_oxygens_on_Hf": 0.7}}, "Si_O_Si_bridges": 45, "oxygens_on_one_Si": 6, "O_O_bonds": 0}, "HSE06_on_that_structure": {"vacuum_step_hafnia_less_silica_eV": -0.377, "slab_gap_eV": 5.129}, "structure_from_the_learned_potentials": {"cell_angstrom": [10.5, 10.5, 29.0], "elements": "O O O O Si O O Si O O O Si O O Si O O Si O O O O O O O O O O Si O Si O Si O O Si O Si O O O O Si O Si O O Si O O Si Si Si O O Si O O O O O Si Si O Si Si O Si Si Si O O O O O O O O O O O Hf Hf O Hf Hf O O O O O O O O O O O O O Hf O Hf O Hf O O O Hf O O O O Hf O O O O O Hf O Hf O Hf Hf Hf Hf Hf Hf Hf Hf O O O Hf Hf O O Hf O O O Hf O Hf O O O Dy Na Na Dy O O O O O O Dy O Dy Dy Dy", "tags": "101111010100111100110011010010011000100010010101010101110000000101001001112111112221212111222121222222121211122211112212112111112122122222221112111111111111111111", "positions_angstrom": [[1.042, 1.629, 10.075], [8.316, 8.392, 5.424], [4.72, 3.79, 11.735], [2.16, 9.796, 13.129], [1.474, 2.568, 11.312], [8.873, 4.733, 12.236], [6.318, 6.711, 5.245], [3.932, 3.653, 10.339], [1.421, 1.264, 5.499], [6.177, 0.656, 10.402], [6.534, 1.057, 5.924], [5.37, 5.598, 5.937], [3.855, 9.952, 10.142], [4.28, 4.979, 9.47], [8.774, 8.936, 11.508], [9.535, 2.592, 14.857], [9.181, 1.003, 5.565], [1.27, 0.757, 8.796], [7.885, 10.123, 12.178], [7.89, 2.226, 11.852], [0.269, 9.429, 5.7], [5.67, 9.144, 5.732], [8.328, 7.493, 12.149], [3.302, 7.533, 8.963], [2.613, 5.385, 7.54], [6.268, 3.999, 13.878], [7.86, 4.992, 8.101], [8.038, 2.604, 7.282], [5.534, 4.852, 12.705], [3.978, 0.631, 5.7], [2.709, 4.539, 6.156], [8.99, 6.119, 10.103], [2.7, 8.806, 9.828], [3.137, 3.019, 6.453], [5.168, 0.045, 7.997], [8.206, 8.943, 8.324], [1.452, 9.67, 9.238], [0.126, 0.5, 6.082], [1.202, 4.577, 5.563], [2.591, 0.856, 7.869], [2.295, 3.77, 10.563], [9.595, 8.329, 7.745], [6.825, 8.054, 6.006], [6.572, 5.604, 11.62], [2.78, 1.459, 6.368], [4.243, 2.173, 9.659], [8.992, 4.563, 5.762], [8.125, 6.021, 11.533], [10.44, 6.802, 5.771], [5.882, 1.042, 13.096], [10.389, 5.257, 6.244], [1.298, 8.633, 12.493], [3.793, 6.082, 8.38], [10.331, 9.148, 11.862], [9.308, 3.594, 9.882], [6.881, 0.863, 11.841], [3.939, 5.173, 5.268], [8.042, 10.459, 7.758], [7.034, 8.044, 7.635], [0.086, 0.824, 7.695], [4.993, 6.322, 7.337], [9.786, 8.22, 6.13], [7.77, 4.099, 6.751], [8.338, 8.949, 9.93], [9.235, 4.966, 8.97], [4.816, 0.614, 9.498], [6.305, 4.276, 6.093], [5.329, 0.082, 6.374], [9.057, 3.302, 11.471], [7.97, 1.132, 6.646], [10.423, 5.112, 7.878], [2.128, 8.064, 11.146], [1.878, 5.657, 18.206], [4.636, 3.576, 20.14], [5.719, 7.121, 23.701], [10.078, 7.019, 19.955], [1.855, 0.671, 19.349], [7.13, 4.875, 18.696], [4.462, 0.196, 20.134], [9.725, 0.103, 20.087], [8.481, 1.869, 21.939], [1.761, 8.866, 23.327], [4.348, 0.118, 22.228], [1.696, 4.52, 13.222], [9.595, 3.619, 22.228], [0.442, 5.159, 19.576], [5.76, 5.364, 21.745], [0.053, 10.436, 17.62], [6.825, 7.294, 19.54], [7.034, 10.318, 18.938], [8.161, 7.115, 23.753], [2.909, 0.117, 23.752], [3.232, 5.368, 21.94], [8.843, 1.982, 18.078], [0.468, 7.119, 23.699], [9.769, 3.586, 20.121], [5.719, 3.617, 23.703], [0.511, 8.865, 21.742], [2.909, 3.617, 23.755], [1.761, 5.367, 23.327], [8.16, 0.116, 23.751], [7.013, 8.866, 23.328], [9.023, 8.502, 18.058], [1.762, 1.865, 23.327], [2.101, 1.711, 15.205], [0.509, 5.368, 21.741], [1.842, 3.39, 19.617], [0.172, 8.959, 19.235], [4.292, 7.127, 20.016], [3.232, 1.868, 21.939], [8.483, 8.866, 21.938], [8.481, 5.368, 21.937], [5.538, 5.4, 19.636], [0.872, 4.334, 15.804], [7.366, 0.116, 15.939], [3.864, 7.194, 16.064], [8.16, 3.619, 23.755], [5.759, 1.859, 21.745], [8.472, 0.015, 17.586], [0.509, 1.858, 21.743], [9.458, 3.497, 16.774], [3.503, 2.149, 17.706], [7.012, 1.865, 23.329], [5.729, 9.06, 19.652], [3.362, 7.177, 18.025], [8.092, 6.627, 18.134], [0.175, 1.831, 19.37], [3.397, 1.946, 19.666], [4.346, 3.618, 22.231], [2.413, 3.876, 17.218], [2.909, 7.117, 23.753], [5.76, 8.865, 21.745], [4.738, 8.772, 17.968], [9.598, 0.118, 22.226], [7.012, 5.367, 23.329], [3.232, 8.867, 21.938], [0.469, 3.619, 23.697], [4.347, 7.119, 22.228], [5.719, 0.118, 23.701], [0.468, 0.117, 23.699], [1.866, 8.514, 18.281], [0.974, 3.021, 14.223], [9.65, 5.222, 17.892], [9.598, 7.118, 22.226], [0.716, 2.584, 17.517], [7.457, 3.594, 16.23], [2.271, 1.999, 12.541], [2.631, 5.997, 14.439], [7.133, 2.214, 19.798], [1.167, 5.861, 11.534], [3.544, 0.725, 13.78], [3.583, 4.326, 15.69], [10.496, 2.792, 12.046], [6.915, 6.904, 16.534], [4.452, 5.327, 17.958], [4.64, 5.942, 13.485], [3.954, 10.2, 15.624], [5.517, 8.833, 16.014], [1.171, 7.33, 13.403], [5.676, 5.059, 15.99], [2.21, 0.363, 17.005], [7.371, 2.157, 14.639]]}, "structure_after_r2SCAN": {"cell_angstrom": [10.5, 10.5, 29.0], "elements": "O O O O Si O O Si O O O Si O O Si O O Si O O O O O O O O O O Si O Si O Si O O Si O Si O O O O Si O Si O O Si O O Si Si Si O O Si O O O O O Si Si O Si Si O Si Si Si O O O O O O O O O O O Hf Hf O Hf Hf O O O O O O O O O O O O O Hf O Hf O Hf O O O Hf O O O O Hf O O O O O Hf O Hf O Hf Hf Hf Hf Hf Hf Hf Hf O O O Hf Hf O O Hf O O O Hf O Hf O O O Dy Na Na Dy O O O O O O Dy O Dy Dy Dy", "tags": "101111010100111100110011010010011000100010010101010101110000000101001001112111112221212111222121222222121211122211112212112111112122122222221112111111111111111111", "positions_angstrom": [[0.997, 1.679, 10.023], [8.316, 8.392, 5.424], [4.806, 3.766, 11.668], [2.22, 9.796, 13.105], [1.536, 2.603, 11.227], [8.946, 4.78, 12.229], [6.318, 6.711, 5.245], [3.993, 3.65, 10.292], [1.421, 1.264, 5.499], [6.255, 0.687, 10.379], [6.534, 1.057, 5.924], [5.37, 5.598, 5.937], [3.911, 9.966, 10.152], [4.335, 4.986, 9.438], [8.84, 8.937, 11.485], [9.746, 2.742, 14.744], [9.181, 1.003, 5.565], [1.27, 0.757, 8.796], [7.986, 10.156, 12.13], [8.001, 2.247, 11.863], [0.269, 9.429, 5.7], [5.67, 9.144, 5.732], [8.36, 7.51, 12.138], [3.318, 7.549, 8.936], [2.613, 5.385, 7.54], [6.386, 4.097, 13.771], [7.86, 4.992, 8.101], [8.038, 2.604, 7.282], [5.605, 4.884, 12.592], [3.978, 0.631, 5.7], [2.709, 4.539, 6.156], [9.049, 6.146, 10.075], [2.75, 8.823, 9.828], [3.137, 3.019, 6.453], [5.168, 0.045, 7.997], [8.206, 8.943, 8.324], [1.489, 9.687, 9.261], [0.126, 0.5, 6.082], [1.202, 4.577, 5.563], [2.591, 0.856, 7.869], [2.353, 3.775, 10.44], [9.595, 8.329, 7.745], [6.825, 8.054, 6.006], [6.649, 5.589, 11.479], [2.78, 1.459, 6.368], [4.303, 2.175, 9.604], [8.992, 4.563, 5.762], [8.185, 6.044, 11.498], [10.44, 6.802, 5.771], [5.99, 1.072, 13.066], [10.389, 5.257, 6.244], [1.356, 8.63, 12.48], [3.793, 6.082, 8.38], [10.397, 9.13, 11.816], [9.31, 3.605, 9.875], [6.977, 0.892, 11.818], [3.939, 5.173, 5.268], [8.042, 10.459, 7.758], [7.034, 8.044, 7.635], [0.086, 0.824, 7.695], [4.993, 6.322, 7.337], [9.786, 8.22, 6.13], [7.77, 4.099, 6.751], [8.355, 8.938, 9.92], [9.235, 4.966, 8.97], [4.875, 0.623, 9.501], [6.305, 4.276, 6.093], [5.329, 0.082, 6.374], [9.136, 3.35, 11.476], [7.97, 1.132, 6.646], [10.423, 5.112, 7.878], [2.202, 8.066, 11.138], [2.17, 5.885, 17.981], [4.967, 3.792, 19.921], [6.054, 7.351, 23.485], [10.413, 7.254, 19.758], [2.167, 0.889, 19.184], [7.432, 5.088, 18.451], [4.788, 0.412, 19.909], [10.036, 0.323, 19.874], [8.816, 2.1, 21.723], [2.096, 9.097, 23.111], [4.683, 0.348, 22.012], [1.973, 4.541, 13.06], [9.93, 3.85, 22.012], [0.739, 5.404, 19.36], [6.095, 5.594, 21.529], [0.362, 10.644, 17.437], [7.137, 7.506, 19.306], [7.359, 10.52, 18.764], [8.496, 7.346, 23.538], [3.244, 0.348, 23.536], [3.567, 5.598, 21.724], [9.124, 2.177, 17.904], [0.803, 7.35, 23.483], [10.092, 3.823, 19.898], [6.054, 3.847, 23.487], [0.846, 9.096, 21.526], [3.244, 3.847, 23.539], [2.096, 5.597, 23.111], [8.495, 0.347, 23.536], [7.348, 9.096, 23.113], [9.331, 8.709, 17.857], [2.096, 2.095, 23.112], [2.339, 1.798, 15.048], [0.844, 5.598, 21.525], [2.183, 3.623, 19.382], [0.497, 9.181, 19.04], [4.605, 7.348, 19.801], [3.567, 2.099, 21.723], [8.818, 9.097, 21.722], [8.816, 5.599, 21.721], [5.869, 5.62, 19.434], [1.163, 4.507, 15.609], [7.625, 0.309, 15.787], [4.188, 7.324, 15.87], [8.495, 3.849, 23.539], [6.094, 2.09, 21.53], [8.78, 0.206, 17.406], [0.844, 2.089, 21.527], [9.686, 3.695, 16.624], [3.797, 2.319, 17.513], [7.347, 2.096, 23.114], [6.039, 9.275, 19.444], [3.676, 7.377, 17.83], [8.385, 6.851, 17.889], [0.49, 2.052, 19.19], [3.731, 2.156, 19.471], [4.681, 3.849, 22.016], [2.68, 4.042, 17.086], [3.244, 7.347, 23.537], [6.095, 9.095, 21.529], [5.064, 8.96, 17.75], [9.933, 0.348, 22.01], [7.347, 5.597, 23.114], [3.567, 9.098, 21.722], [0.804, 3.85, 23.481], [4.682, 7.35, 22.013], [6.054, 0.349, 23.485], [0.803, 0.348, 23.483], [2.194, 8.749, 18.064], [1.196, 3.117, 14.12], [9.951, 5.462, 17.67], [9.933, 7.348, 22.01], [0.98, 2.804, 17.336], [7.698, 3.781, 16.07], [2.385, 1.966, 12.37], [2.796, 6.062, 14.352], [7.427, 2.411, 19.578], [1.292, 5.894, 11.474], [3.678, 0.733, 13.631], [3.848, 4.468, 15.557], [10.606, 2.898, 12.006], [7.194, 7.102, 16.313], [4.749, 5.536, 17.786], [4.717, 6.029, 13.266], [4.166, 10.291, 15.47], [5.799, 8.987, 15.792], [1.209, 7.321, 13.368], [5.923, 5.241, 15.859], [2.523, 0.495, 16.879], [7.567, 2.292, 14.546]]}, "notes_on_the_results": {"known_limit": "Where our DFT code holds a lanthanide's 4f shell in the core, it uses pslibrary's PAW files with an added f projector. That projector was set by agreement with VASP, so a repeat in VASP isn't wholly independent. "}, "run_times": ["melt and quench of 2 cells with the learned potential PET-MAD, 64 runs (162 atoms): 2,286 to 7,151 s each on 4 vCPUs (AMD EPYC, Intel Xeon).", "r²SCAN relaxation in our DFT code, 127 runs (162 atoms): 120 to 1,140 s each on 16 vCPUs (AMD EPYC, Intel Xeon).", "HSE06 single point in our DFT code, 4 runs (162 atoms): 818 to 1,476 s each on 16 vCPUs (Intel Xeon)."]}